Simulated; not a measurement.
{"material": "Al0.75Sc0.25N with Ge on 12.5% of the cation sites and compensating vacancies on 4.17% of the cation sites, stress-free", "series": ["Wurtzites with 6 Ge on cation sites and 2 cation vacancies, in a cell of 48 formula units, stress-free: the host changes", "Al0.75Sc0.25N with 6 X on cation sites and 2 cation vacancies, in a cell of 48 formula units, stress-free: the element X changes", "Al0.75Sc0.25N with 3n Ge on cation sites and n cation vacancies, in a cell of 48 formula units, stress-free: the number n changes"], "method": "Plane-wave PAW DFT in our DFT code, with static nuclei, in a neutral periodic cell of 48 formula units, Al28Sc12Ge6N48. Structures were searched with the learned potential PET-MAD, which also proposed the steps, and relaxed on r²SCAN+rVV10's forces at the k-point (¼, ¼, ¼). Values in r²SCAN, PBEsol and LDA are each relaxed again in that functional, on its own lattice, and HSE06's are single points on the r²SCAN+rVV10 structures. Energies, gaps and charges are taken on four k-points that include Γ, after a search for lower electronic states, which also tries spin in the main method, and in the others if the gap is narrow. A gap is between the last filled and the first empty level there, a defect's included. The smooth cutoff is centred at 570 eV, or 510 eV in HSE06. The cell's size and c/a are free, and it keeps its hexagonal shape. The cations are in one fixed quasi-random arrangement. Coordinations are Hoppe's effective ones, with their weighted bond lengths. The dopants' and vacancies' sites aren't searched again in the reversed state, so it can differ in energy. Uniform reversal is a climbing elastic band on which the columns of atoms along c are held in step. The atoms are otherwise free. A barrier is its top over the starting state. That top wasn't tested for a second unstable direction, so a lower way may lie beside it. The polarisation is half the charge that a reversal moves along c, by Berry phases. Those phases, and the images' and the reversed state's energies, are at (¼, ¼, ¼). The steepest slope is the field along c at which the band's own path would run downhill throughout. Nothing is relaxed in a field, so it only estimates the intrinsic coercive field. Real films switch by nuclei and moving walls, at lower fields. The free path holds no atoms, and its barrier depends on the cell's size. It was searched with PET-MAD, on which its way between the saddles rests. The other methods have only the saddle that is highest in the main one.", "known_errors": ["The checks against measurements give mean differences, for r²SCAN+rVV10 unless another method is named. Our marks were set beforehand. A value's is in brackets, and changes between compositions or stresses have to be within 50% of their size, with 80% going the right way.", "The polarisation, against the remanent one of AlScN, AlBN, AlYN, AlGdN, GaScN and ZnMgO films: 7% off on 15 values (mark 10%); the changes are 37% off; 6 of 6 go the right way. This met our marks.", "The steepest slope of a uniform reversal's energy against its polarisation, in stress-free cells, against alloy films' coercive fields: 4.0 times as large on 9 values (mark 50%). This missed our marks. In clamped AlScN it's 6 times. Films switch by nuclei and moving walls.", "That slope's relative changes, against those of coercive fields: the changes are 39% off; 12 of 14 go the right way. This met our marks.", "Barriers have no measured values. Other dopants weren't checked, nor the effects of vacancies.", "VASP's r²SCAN+rVV10 differs by 1% on 6 barriers (of 228 meV per formula unit on average).", "In undoped crystals, on 24 barriers (of 409 meV per formula unit on average), the differences from the RPA are 3% for r²SCAN+rVV10, 4% for r²SCAN, 8% for PBEsol, 4% for LDA and 2% for HSE06.", "The free path is searched twice, the second time harder, and the lower sound one is kept. ", "Our DFT code warns that the Berry phases' mesh is coarse, but 2×2×4 k-points changed 7 polarisations by 0.2% at most.", "Another quasi-random arrangement of the dopants changed 12 uniform barriers by 4% on average, and 19 meV per formula unit at most."], "starting_state": {"r²SCAN+rVV10": {"a_A": 3.236, "c_A": 4.999, "c_over_a": 1.545, "mean_u": 0.3979, "least_and_most_buckling_of_a_column_A": [0.02, 0.66], "volume_per_cation_site_A3": 22.66, "by_element": {"Al": {"coordination": 3.9, "bond_A": 1.893, "bader_charge_e": 2.5}, "Ge": {"coordination": 3.9, "bond_A": 1.875, "bader_charge_e": 2.06}, "Sc": {"coordination": 4.1, "bond_A": 2.088, "bader_charge_e": 1.9}, "N": {"coordination": 3.6, "bond_A": 1.919, "bader_charge_e": -2.19}}}, "gap_eV": {"r²SCAN+rVV10": 2.92, "HSE06": 3.72}}, "uniform_reversal": {"by the layered hexagonal structure": {"motion": "Each buckled layer flattens, and buckles the other way.", "barrier_meV_per_formula_unit": {"r²SCAN+rVV10": 154.7, "r²SCAN": 164.8, "PBEsol": 118.5, "LDA": 113.3, "HSE06": 154.8}, "polarisation_uC_per_cm2": {"r²SCAN+rVV10": 112.8, "r²SCAN": 113.2, "PBEsol": 111.9, "LDA": 113.1}, "steepest_slope_as_a_field_there_and_back_MV_per_cm": {"r²SCAN+rVV10": [19.7, 20.5], "r²SCAN": [21.0, 21.9], "PBEsol": [15.2, 16.4], "LDA": [15.2, 16.0]}, "reversed_state's_energy_meV_per_formula_unit": {"r²SCAN+rVV10": 8.9, "r²SCAN": 8.5, "PBEsol": 7.6, "LDA": 8.0}, "r²SCAN+rVV10": {"anions'_mean_travel_against_the_cations_A": 1.055, "effective_charge_of_an_anion_over_that_travel_e": -3.03, "images": {"charge_switched_uC_per_cm2": [0.0, 6.1, 15.0, 28.7, 49.4, 80.2, 123.4, 155.8, 181.6, 199.5, 211.4, 219.7, 225.7], "energy_meV_per_formula_unit": [0.0, 8.2, 31.7, 68.4, 110.0, 142.7, 154.5, 144.0, 112.8, 73.5, 39.7, 17.2, 8.9], "largest_force_left_eV_per_A": 0.03}}, "top": {"r²SCAN+rVV10": {"a_A": 3.397, "c_A": 4.308, "c_over_a": 1.268, "mean_u": 0.511, "least_and_most_buckling_of_a_column_A": [-0.08, 0.0], "volume_per_cation_site_A3": 21.53, "by_element": {"Al": {"coordination": 4.3, "bond_A": 1.948, "bader_charge_e": 2.51}, "Ge": {"coordination": 4.2, "bond_A": 1.917, "bader_charge_e": 2.11}, "Sc": {"coordination": 4.7, "bond_A": 2.1, "bader_charge_e": 1.89}, "N": {"coordination": 4.1, "bond_A": 1.973, "bader_charge_e": -2.2}}}, "gap_eV": {"r²SCAN+rVV10": 2.54, "HSE06": 3.38}}}}, "lowest_free_path_found": {"search": "PET-MAD relaxed 10 paths, towards 1 reversed state. The one that was kept, by its r²SCAN+rVV10 top, began as the route by the layered hexagonal structure, taken by single columns. It has 17 high summits in PET-MAD, of which r²SCAN+rVV10 refined 1.", "barrier_meV_per_formula_unit": {"r²SCAN+rVV10": 61.8, "r²SCAN": 60.1, "PBEsol": 57.9, "LDA": 59.9, "HSE06": 58.7}, "r²SCAN+rVV10": {"barrier_eV_per_cell": 2.97, "barrier_over_the_lowest_uniform_one": 0.4, "columns_at_the_top": {"under a fifth of the way": 14, "on their way": 2, "over four fifths of the way": 8}}, "top": {"r²SCAN+rVV10": {"a_A": 3.254, "c_A": 4.986, "c_over_a": 1.532, "mean_u": 0.4747, "least_and_most_buckling_of_a_column_A": [-0.64, 0.66], "volume_per_cation_site_A3": 22.86, "by_element": {"Al": {"coordination": 3.9, "bond_A": 1.891, "bader_charge_e": 2.5}, "Ge": {"coordination": 3.9, "bond_A": 1.871, "bader_charge_e": 2.06}, "Sc": {"coordination": 4.1, "bond_A": 2.091, "bader_charge_e": 1.9}, "N": {"coordination": 3.5, "bond_A": 1.918, "bader_charge_e": -2.19}}}, "gap_eV": {"r²SCAN+rVV10": 2.94, "HSE06": 3.74}}}, "changes": {"from": "AlN with Sc on 25% of the cation sites, stress-free", "the barrier to uniform reversal by the layered hexagonal structure, in meV per formula unit": {"r²SCAN+rVV10": 37.3, "r²SCAN": 38.0, "PBEsol": 33.1, "LDA": 33.5, "HSE06": 39.5, "methods_agree_on_the_sign": "yes"}, "the barrier on the lowest free path found, in meV per formula unit": {"r²SCAN+rVV10": -13.4, "r²SCAN": -13.1, "PBEsol": -13.5, "LDA": -13.5, "HSE06": -13.6, "methods_agree_on_the_sign": "yes"}, "the polarisation that reverses by the layered hexagonal structure, in μC/cm²": {"r²SCAN+rVV10": -4.1, "r²SCAN": -4.1, "PBEsol": -3.7, "LDA": -3.5, "methods_agree_on_the_sign": "yes"}}, "r²SCAN+rVV10_structure_at_the_top_by_the_layered_hexagonal_structure": {"cell_A": [[10.191, 0.0, 0.0], [0.0, 11.768, 0.0], [0.0, 0.0, 8.616]], "fractional_positions": {"Al": "0.9998 0.0006 0.9656; 0.1524 0.2505 0.9796; 0.9923 0.1607 0.2140; 0.1580 0.4178 0.2064; 0.9967 0.0039 0.4749; 0.9912 0.1675 0.7276; 0.9925 0.5039 0.9726; 0.1585 0.9172 0.2448; 0.9922 0.4969 0.4677; 0.0047 0.6719 0.6977; 0.1608 0.9129 0.6945; 0.3278 0.1661 0.2204; 0.5089 0.2499 0.4565; 0.3382 0.5031 0.9859; 0.5017 0.7483 0.9628; 0.5034 0.9203 0.2226; 0.5118 0.7512 0.4762; 0.5061 0.9150 0.7190; 0.8309 0.2480 0.9738; 0.6693 0.1550 0.2269; 0.6725 0.9956 0.4735; 0.8291 0.2459 0.4682; 0.6672 0.1641 0.7190; 0.8416 0.7478 0.9604; 0.8431 0.9188 0.2175; 0.6641 0.4982 0.4452; 0.6756 0.6690 0.7198; 0.8386 0.9177 0.7238", "Ge": "0.1516 0.2512 0.4625; 0.1553 0.4142 0.7318; 0.0105 0.6734 0.2426; 0.8319 0.4171 0.7160; 0.6647 0.5049 0.9955; 0.8345 0.7517 0.4784", "Sc": "0.1597 0.7525 0.9691; 0.3266 0.9974 0.9734; 0.5023 0.2611 0.0041; 0.3353 0.0012 0.4702; 0.3294 0.1731 0.7256; 0.5081 0.4166 0.7198; 0.3330 0.6710 0.2303; 0.3447 0.4797 0.4425; 0.3286 0.6670 0.7013; 0.6723 0.9964 0.9704; 0.8367 0.4113 0.2237; 0.6736 0.6793 0.2208", "N": "0.9966 0.0038 0.2294; 0.1500 0.2507 0.2242; 0.9937 0.1687 0.4804; 0.1452 0.4076 0.4772; 0.9965 0.0053 0.7227; 0.1438 0.2571 0.7295; 0.9917 0.1656 0.9730; 0.1464 0.4135 0.9728; 0.0056 0.5108 0.2294; 0.1567 0.7579 0.2215; 0.9785 0.6559 0.4754; 0.1552 0.9340 0.4727; 0.9954 0.4999 0.7227; 0.1543 0.7554 0.7255; 0.9866 0.6580 0.9778; 0.1525 0.9245 0.9801; 0.3323 0.9993 0.2273; 0.5020 0.2171 0.2377; 0.3191 0.1863 0.4684; 0.5238 0.4056 0.4803; 0.3346 0.9923 0.7234; 0.5100 0.2417 0.7218; 0.3160 0.1793 0.9862; 0.5080 0.4349 0.9669; 0.3112 0.4941 0.2084; 0.5051 0.7651 0.2276; 0.3751 0.6475 0.4747; 0.5158 0.9124 0.4798; 0.3138 0.4847 0.7383; 0.5174 0.7534 0.7245; 0.3453 0.6647 0.9754; 0.5025 0.9071 0.9738; 0.6760 0.9928 0.2332; 0.8311 0.2353 0.2282; 0.6735 0.1599 0.4798; 0.8314 0.4119 0.4787; 0.6744 0.9992 0.7201; 0.8306 0.2552 0.7261; 0.6762 0.1702 0.9772; 0.8314 0.4155 0.9699; 0.6777 0.5079 0.2224; 0.8547 0.7595 0.2318; 0.6759 0.6678 0.4816; 0.8371 0.9130 0.4811; 0.6883 0.5089 0.7299; 0.8391 0.7526 0.7196; 0.6742 0.6689 0.9680; 0.8479 0.9073 0.9717"}}, "run_times": ["one route's r²SCAN+rVV10 relaxations and elastic bands in our DFT code, with starts and steps from PET-MAD (94 atoms): 880 s on 8 vCPUs (AMD EPYC).", "a search for paths with PET-MAD, and its r²SCAN+rVV10 saddles in our DFT code, 2 runs (94 atoms): 2,479 to 5,210 s each on 16 vCPUs (AMD EPYC, Intel Xeon).", "r²SCAN+rVV10 single points in our DFT code, with a search for lower electronic states and Bader charges (94 atoms): 426 s on 16 vCPUs (AMD EPYC).", "the phases, bands and saddle relaxed again in r²SCAN, in our DFT code, with steps from PET-MAD (94 atoms): 621 s on 8 vCPUs (AMD EPYC).", "r²SCAN single points in our DFT code, with a search for lower electronic states (94 atoms): 203 s on 16 vCPUs (AMD EPYC).", "the phases, bands and saddle relaxed again in PBEsol, in our DFT code, with steps from PET-MAD (94 atoms): 841 s on 8 vCPUs (AMD EPYC).", "PBEsol single points in our DFT code, with a search for lower electronic states (94 atoms): 35 s on 16 vCPUs (AMD EPYC).", "the phases, bands and saddle relaxed again in LDA, in our DFT code, with steps from PET-MAD (94 atoms): 490 s on 8 vCPUs (AMD EPYC).", "LDA single points in our DFT code, with a search for lower electronic states (94 atoms): 49 s on 16 vCPUs (AMD EPYC).", "HSE06 single points in our DFT code, with a search for lower electronic states (94 atoms): 40 s on one H200.", "r²SCAN+rVV10 single points in our DFT code, with a search for lower electronic states and Berry phases (94 atoms): 676 s on 16 vCPUs (Intel Xeon).", "r²SCAN single points in our DFT code, with a search for lower electronic states and Berry phases (94 atoms): 329 s on 16 vCPUs (AMD EPYC).", "PBEsol single points in our DFT code, with a search for lower electronic states and Berry phases (94 atoms): 107 s on 16 vCPUs (AMD EPYC).", "LDA single points in our DFT code, with a search for lower electronic states and Berry phases (94 atoms): 80 s on 16 vCPUs (AMD EPYC)."]}